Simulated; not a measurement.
{"reaction": "[RuOF₄(H₂O)] + 2 e⁻ ⇌ [RuF₄(OH)₂]²⁻", "what": "Reduction of Ru(VI) with 4 × fluoride, at a net charge of 0, to Ru(IV), with no proton", "ligand": {"name": "fluoride", "as_a_neutral_molecule": "HF", "SMILES_without_its_movable_protons,_and_with_its_donors_numbered": "[F-:1]"}, "about": "An equilibrium in water at 25 °C and infinite dilution, of the sort that decides what wet etches, cleans and polishes dissolve and keep in solution. A complex here has one central atom, and is given in its lowest form found, with whatever number of bound waters that has. Ions and ligands are crossed to fill series, so many of these species would really precipitate, polymerise or react further, or form too slowly to be seen, and none of that is considered.", "series": ["Reduction of M(VI) with 4 × fluoride, at a net charge of 0, to M(IV), with no proton", "Reduction of Ru(VI) with 4 × L, at a net charge of 0, to Ru(IV), with no proton", "Reduction of Ru(VI) with n × fluoride, at a net charge of 0, to Ru(IV), with no proton", "Reduction of Ru(VI) with 4 × fluoride, at a net charge of q, to Ru(IV), with no proton"], "method": {"solvent": "There are two models of the water, both inside a continuum. The fuller one gives each solute 12 explicit outer waters, beyond any that are bound to its centre. The other has no outer waters. The continuum has no hydrogen bonds, and hydrates small or highly charged ions too weakly, so without outer waters a reaction that neutralises charge is often too favourable by many powers of ten.", "structures": "The learned potential OrbMol-v2, with a cheap continuum and corrections from DFT, searched the number of bound waters, the donors, the protons' places, the shape and the conformation. The lowest forms were then relaxed in B3LYP-D4 by PySCF, in C-PCM water with SMD's radii, with def2-SVP on H to F, def2-TZVP on heavier atoms (less the main groups' f functions), and diffuse functions on N, chalcogens and halogens. They were ranked by their free energy in ωB97M-V, the main method, less 8 kJ/mol for each bound water, which is our estimate of its gain from outer waters. The lowest was given outer waters, as were any close second and any likely form with one or two more bound waters, which may last only among outer ones. The lowest of those was then taken, by that method and the potential's vibrations, or by DFT's own where those were in doubt. It's used in every method. The model with no outer waters uses the form from which that cluster was begun, which needn't be its own lowest. Except under its clusters, a species is described below as it is with no outer waters.", "outer_waters": "The learned potential searched about 250 arrangements of the outer waters on that form, and B3LYP-D4 relaxed the whole of the likeliest cluster in which the solute keeps its protons and ligands. Its vibrations are from one-sided differences of DFT's forces, less the potential's estimate of their anharmonic error. A solute X has the chemical potential of X(H₂O)₁₂, less that of (H₂O)₁₂ at a twelfth of the liquid's concentration. One minimum so stands for the liquid's many arrangements. Bound waters may come off as it relaxes, which leaves more than 12 outer ones, and those further ones are subtracted at water's own chemical potential. The solute's conformation isn't searched again among the waters, so it may keep an inner hydrogen bond that they would really open. A free ligand, or an ion with only water's ligands, usually has the mean of two or three independent searches. Any CCSD(T) value with outer waters is ωB97M-V's, plus what CCSD(T) changes in the reaction without them, in which each proton is for this counted as H₃O⁺ less H₂O. There is none if a species has another form among the waters.", "free_energies": "All methods share the terms for nuclear motion: a rigid rotor with B3LYP-D4's unscaled harmonic vibrations, from differences of its forces, with Grimme's free-rotor entropy for modes under about 100 cm⁻¹. Small imaginary wavenumbers, which waters' nearly free turns often give, count as real. The terms include the spin's multiplicity and the symmetry number, which for a complex and its clusters is that of its donors on the nearest ideal polyhedron, halved if it's chiral and its ligand isn't. A linear complex has the whole molecule's, if that is larger. Other forms, conformers and orbital degeneracy aren't counted. Solutes are at 1 mol/L, and water is the pure liquid.", "stand_ins": "So it searched again, with a closed-shell element standing in for the centre, for the outer waters of [RuOF₄(H₂O)], and for the forms and outer waters of [RuF₄(OH)₂]²⁻. DFT relaxed both results with the real element, and the second was taken if it was clearly lower or a new form.", "energies": "Final energies are single points by PySCF, in the def2-TZVPD basis with density fitting, in SMD's continuum of water at 25 °C, with SMD18's radii for Br and I and at least 2 Å for each metal. Elements past Kr have def2's scalar-relativistic core potentials, and there is no other relativity, no spin–orbit coupling and no counterpoise correction. The second continuum is C-PCM, with 1.2 times the van der Waals radii (1.32 Å for H, and at least 2.4 Å for metals) and no surface tensions. The values in a vacuum are on the same structures. There most ions with two or more negative charges don't bind their last electrons, which only the basis holds in. Open shells are unrestricted. Several fillings of the centre's open shell were tried where its levels lie close.", "water": "With outer waters, a water molecule's chemical potential is the step from (H₂O)₁₂ to (H₂O)₁₃, by the means of about 16 searches of each. Without them, it's that of one molecule in the continuum, at 55.34 mol/L.", "protons": "With outer waters, the proton's chemical potential is calculated, as the step from (H₂O)₁₂ to H⁺(H₂O)₁₂. Without them it isn't calculated: its hydration free energy is −1112.5 kJ/mol, which Tissandier and colleagues derived from measurements (as given by Kelly, Cramer and Truhlar, J. Phys. Chem. B 111, 408).", "electrons": "The electron is at the standard hydrogen electrode, with H₂ gas at 1 bar calculated in the same method.", "properties": "Charges, spins and Wiberg's bond orders are of ωB97M-V's orbitals in SMD, in intrinsic atomic orbitals that are built on the free atoms' Hartree–Fock orbitals. The frontier levels are that calculation's too, where the lowest empty one is often a diffuse state, and the dipole is about the centre of mass.", "tests": "Of 464 species that were searched again with twice the starts, 13 came out over 14 kJ/mol lower with outer waters, which is 2.5 powers of ten in a constant, and 13 as much higher. The largest fall was 25 kJ/mol. Of 925 searches of outer waters on ions that had several, 1 ended over 25 kJ/mol above their middle one, or the lower of two. Such a stray is left out, but wouldn't be noticed in a complex with a ligand, which nearly always has only one. In 189 reactions with no outer waters, ωB97M-V/def2-QZVPPD was 2.9 kJ/mol from the main method on average (4.2% of their free energies' mean size). In 189 reactions with no outer waters, ωB97M-V by Psi4 was 0.9 kJ/mol from the main method on average (1.3% of their free energies' mean size).", "runs": "The runs below include those on rival forms, whose warnings needn't apply to the forms that are used."}, "doubts": ["Some of these results are doubtful; see the notes after them."], "results": [{"model": "with 12 outer waters", "equation": "[RuOF₄(H₂O)] + 2 e⁻ ⇌ [RuF₄(OH)₂]²⁻", "known_error": "Against 76 potentials that were measured, or follow from measured constants, ωB97M-V's values with 12 outer waters were 0.20 V off on average (34% of their mean size), with a mean error of +0.12. The other methods' average misses were: PBE0-D3(BJ) 0.19, r²SCAN-D4 0.31, CCSD(T) 0.08 (on 12). Between like-charged cases that differ only in the ion or the ligand, the 104 changes were off by 35% of their measured mean size, and 96% of the 83 of 0.2 V or more had the right sign. Within one oxidation state, the 46 changes were off by 14% of their measured mean size, and 100% of the 35 of 0.2 V or more had the right sign. The check of ωB97M-V, whose marks were 0.3 V, 50% and 85%, was passed. For the 2 with this case's charges, the mean error was −0.18. Too few have this ion or this ligand to give an error for those.", "scatter": "Independent searches of one solute's outer waters scatter by about 6 kJ/mol, which here is a standard deviation of about 0.04 in the value.", "standard potential against the hydrogen electrode, in V": {"ωB97M-V": 2.07, "PBE0-D3(BJ)": 1.8, "r²SCAN-D4": 1.39}, "agreement": "The 3 methods agree in sign, and span 0.68, or 33% of ωB97M-V's value. They share the structures and the model of the water, whose errors aren't in that spread."}, {"model": "with no outer waters", "equation": "[RuOF₄(H₂O)] + 2 e⁻ ⇌ [RuF₄(OH)₂]²⁻", "known_error": "Against 76 potentials that were measured, or follow from measured constants, ωB97M-V's values with no outer waters were 0.47 V off on average (83% of their mean size), with a mean error of +0.43. The other methods' average misses were: PBE0-D3(BJ) 0.36, r²SCAN-D4 0.27, LC-ωPBE-D3(BJ) 0.44, CCSD(T) 0.29 (on 12). Between like-charged cases that differ only in the ion or the ligand, the 104 changes were off by 29% of their measured mean size, and 99% of the 83 of 0.2 V or more had the right sign. Within one oxidation state, the 46 changes were off by 18% of their measured mean size, and 100% of the 35 of 0.2 V or more had the right sign. The check of ωB97M-V, whose marks were 0.3 V, 50% and 85%, was missed. For the 2 with this case's charges, the mean error was −0.12. Too few have this ion or this ligand to give an error for those.", "standard potential against the hydrogen electrode, in V": {"ωB97M-V": 2.0, "PBE0-D3(BJ)": 1.61, "r²SCAN-D4": 1.21, "LC-ωPBE-D3(BJ)": 1.82}, "agreement": "The 4 methods agree in sign, and span 0.79, or 40% of ωB97M-V's value. They share the structures and the model of the water, whose errors aren't in that spread.", "in_another_continuum": {"ωB97M-V in C-PCM": 1.97}}], "free_energy's_parts_kJ_per_mol, with H₂ as the reductant": {"ωB97M-V energy in a vacuum": 2707.4, "ωB97M-V SMD solvation": -826.6, "the protons' cited hydration": -2225.1, "B3LYP-D4 nuclear motion, with spin and symmetry": -40.7, "total with no outer waters": -385.0, "ωB97M-V change to the model with outer waters": -14.8, "total with 12 outer waters": -399.8}, "species": [{"species": "[RuOF₄(H₂O)]", "spin": "triplet", "spins_tried": ["triplet", "singlet"], "ωB97M-V_⟨S²⟩": 2.03, "coordination_number": 6, "shape": "octahedral", "opposite_each_other": ["F and F", "F and F", "H₂O and O"], "bonds_to_the_centre": [{"donor": "F", "B3LYP-D4_lengths_Å": [1.848, 1.849, 1.891, 1.892], "ωB97M-V_bond_orders": [0.62, 0.62, 0.56, 0.56]}, {"donor": "O", "B3LYP-D4_lengths_Å": [1.667], "ωB97M-V_bond_orders": [1.82]}, {"donor": "H₂O", "B3LYP-D4_lengths_Å": [2.212], "ωB97M-V_bond_orders": [0.2]}], "ωB97M-V_charges_e": {"Ru": 2.12, "F, on average": -0.51, "H₂O": 0.16, "O": -0.24}, "ωB97M-V_spin_on_the_centre": 1.42, "most_positive_proton": {"on": "O", "ωB97M-V_charge_e": 0.448, "B3LYP-D4_bond_length_Å": 0.974}, "ωB97M-V_levels_eV": {"highest filled": -11.826, "lowest empty": -3.847}, "ωB97M-V_dipole_D": 4.62, "ωB97M-V_SMD_solvation_energy_kJ_per_mol": -56.0, "B3LYP-D4_zero_point_energy_kJ_per_mol": 96.5, "symmetry_number": 4, "searched": {"relaxations by the learned potential": 352, "constitutions ranked by DFT": 14, "forms that DFT began to relax": 16}, "other_forms": [{"form": "[RuOF₄(H₂O)]", "spin": "singlet", "shape": "octahedral", "donors": {"F": 4, "O": 1, "H₂O": 1}, "free_energy_above_it_with_no_outer_waters_kJ_per_mol": {"ωB97M-V": -11.6, "PBE0-D3(BJ)": 7.6, "r²SCAN-D4": 17.4, "LC-ωPBE-D3(BJ)": 1.5}}, {"form": "[RuOF₄]", "spin": "singlet", "shape": "square pyramidal", "donors": {"F": 4, "O": 1}, "free_energy_above_it_with_no_outer_waters_kJ_per_mol": {"ωB97M-V": -0.6, "PBE0-D3(BJ)": 12.2, "r²SCAN-D4": 33.7, "LC-ωPBE-D3(BJ)": 7.2}}], "B3LYP-D4_harmonic_wavenumbers_cm⁻¹": "48i 149 160 199 226 238 247 275 282 313 330 503 546 601 622 635 698 981 1583 3712 3786", "B3LYP-D4_atoms_Å": "Ru 0.000 0.000 0.000; F -0.573 1.382 -1.158; F 0.059 -1.160 -1.438; F 0.627 1.272 1.185; F 0.769 -1.348 1.081; O 2.047 0.349 -0.764; O -1.537 -0.270 0.585; H 2.417 1.233 -0.591; H 2.183 0.179 -1.713", "forms_compared_with_outer_waters": {"about": "Each is from its own search, and as DFT left it. Their free energies are by ωB97M-V and the learned potential's vibrations, and are unsure by about 10 kJ/mol. ", "forms": [{"form": "[RuOF₄(H₂O)]", "spin": "triplet", "shape": "octahedral", "donors": {"F": 4, "H₂O": 1, "O": 1}, "free_energy_kJ_per_mol": 0}, {"form": "[RuOF₄(H₂O)]", "spin": "singlet", "shape": "octahedral", "donors": {"F": 4, "O": 1, "H₂O": 1}, "free_energy_kJ_per_mol": 8}]}, "its_clusters_with_outer_waters": [{"hydrogen_bonds_given_to_the_outer_waters": 2, "hydrogen_bonds_taken_from_them": 2, "ωB97M-V_charge_on_them_e": 0.31, "B3LYP-D4_bonds_to_the_centre_Å": {"F": [1.881, 1.884, 1.893, 1.914], "O": [1.693], "H₂O": [1.989]}, "ωB97M-V_chemical_potential_less_that_with_no_outer_waters_kJ_per_mol": -2.0}], "the_first_cluster's_B3LYP-D4_atoms_Å": "Ru 0.000 0.000 0.000; F -1.397 1.024 0.762; F -0.334 0.803 -1.705; F 0.474 -0.634 1.710; F 1.548 -0.810 -0.699; O 1.126 1.596 0.376; O -1.054 -1.275 -0.361; H 0.982 2.229 1.249; H 1.702 2.074 -0.354; O 3.825 4.943 2.711; H 2.980 5.288 2.340; H 3.621 4.003 2.944; O 3.850 0.659 1.506; H 4.071 -0.281 1.595; H 2.954 0.676 1.125; O 1.952 5.417 -1.117; H 2.195 4.470 -1.262; H 2.751 5.919 -1.338; O 5.019 2.292 -0.464; H 5.267 3.150 -0.039; H 4.758 1.698 0.272; O 4.431 5.498 5.339; H 4.234 5.419 4.372; H 5.310 5.903 5.387; O 3.187 2.416 3.533; H 3.605 2.398 4.429; H 3.564 1.694 2.985; O 5.569 4.754 0.622; H 4.966 4.853 1.403; H 6.464 4.861 0.977; O 1.402 5.554 1.521; H 0.818 6.305 1.708; H 1.573 5.566 0.540; O 4.277 2.826 6.008; H 5.166 2.466 6.149; H 4.413 3.792 5.840; O 0.839 3.026 2.357; H 1.632 2.816 2.913; H 0.968 3.966 2.067; O 2.546 2.756 -1.352; H 2.378 2.288 -2.208; H 3.498 2.581 -1.096; O 1.723 1.360 -3.543; H 0.962 1.011 -3.041; H 2.260 0.581 -3.755"}, {"species": "[RuF₄(OH)₂]²⁻", "spin": "triplet", "spins_tried": ["triplet", "singlet"], "ωB97M-V_⟨S²⟩": 2.008, "coordination_number": 6, "shape": "octahedral", "opposite_each_other": ["F and F", "F and OH", "F and OH"], "bonds_to_the_centre": [{"donor": "F", "B3LYP-D4_lengths_Å": [1.93, 1.931, 2.014, 2.016], "ωB97M-V_bond_orders": [0.5, 0.5, 0.36, 0.36]}, {"donor": "OH", "B3LYP-D4_lengths_Å": [1.949, 1.95], "ωB97M-V_bond_orders": [0.65, 0.66]}], "ωB97M-V_charges_e": {"Ru": 1.81, "F, on average": -0.69, "OH, on average": -0.53}, "ωB97M-V_spin_on_the_centre": 1.66, "most_positive_proton": {"on": "O", "ωB97M-V_charge_e": 0.378, "B3LYP-D4_bond_length_Å": 0.972}, "ωB97M-V_levels_eV": {"highest filled": -8.823, "lowest empty": -0.288}, "ωB97M-V_dipole_D": 4.23, "ωB97M-V_SMD_solvation_energy_kJ_per_mol": -882.6, "B3LYP-D4_zero_point_energy_kJ_per_mol": 89.5, "symmetry_number": 2, "searched": {"relaxations by the learned potential": 704, "constitutions ranked by DFT": 19, "forms that DFT began to relax": 38}, "other_forms": [{"form": "[RuF₄(OH)₂]²⁻", "spin": "singlet", "shape": "octahedral", "donors": {"F": 4, "OH": 2}, "free_energy_above_it_with_no_outer_waters_kJ_per_mol": {"ωB97M-V": 69.1, "PBE0-D3(BJ)": 83.4, "r²SCAN-D4": 86.0, "LC-ωPBE-D3(BJ)": 86.0}}], "B3LYP-D4_harmonic_wavenumbers_cm⁻¹": "170 174 203 207 222 231 239 263 266 292 321 441 444 495 506 560 588 915 932 3742 3745", "B3LYP-D4_atoms_Å": "Ru 0.000 0.000 0.000; F -0.903 1.186 -1.228; F -0.439 -1.529 -1.235; F 0.801 -1.275 1.208; F -1.747 -0.246 0.976; O 0.415 1.477 1.204; O 1.697 0.270 -0.918; H 1.287 1.838 0.974; H 1.767 -0.393 -1.625", "its_clusters_with_outer_waters": [{"hydrogen_bonds_given_to_the_outer_waters": 1, "hydrogen_bonds_taken_from_them": 9, "ωB97M-V_charge_on_them_e": -0.52, "B3LYP-D4_bonds_to_the_centre_Å": {"F": [1.897, 1.947, 2.008, 2.03], "OH": [1.943, 1.953]}, "ωB97M-V_chemical_potential_less_that_with_no_outer_waters_kJ_per_mol": -30.9}], "the_first_cluster's_B3LYP-D4_atoms_Å": "Ru 0.000 0.000 0.000; F -1.358 0.910 -0.963; F -0.258 -1.562 -1.235; F 1.310 -1.072 0.962; F -1.435 -0.774 1.210; O 0.225 1.498 1.233; O 1.399 0.778 -1.102; H 0.937 2.080 0.917; H 1.665 0.155 -1.813; O -1.613 4.247 -1.114; H -1.569 5.213 -1.166; H -0.706 3.936 -1.360; O 3.580 1.621 0.370; H 3.413 1.213 1.251; H 2.809 1.336 -0.177; O -3.513 0.944 1.727; H -2.809 0.288 1.543; H -3.051 1.806 1.622; O -1.893 3.224 1.472; H -1.878 3.639 0.579; H -1.123 2.607 1.442; O 3.038 0.166 2.712; H 2.393 0.631 3.284; H 2.464 -0.394 2.151; O 0.890 3.342 -1.827; H 1.596 3.860 -1.412; H 1.079 2.403 -1.569; O -0.738 -1.173 3.782; H -0.271 -0.328 3.965; H -1.031 -1.071 2.849; O 0.683 1.221 3.856; H 0.450 1.388 2.903; H 0.438 2.026 4.336; O 1.230 -3.095 3.669; H 0.516 -2.412 3.729; H 1.057 -3.696 4.408; O 5.402 -0.206 -0.506; H 4.796 0.527 -0.221; H 5.650 0.012 -1.417; O 1.943 -1.513 -2.775; H 1.066 -1.667 -2.358; H 2.569 -1.813 -2.076; O 3.442 -2.178 -0.511; H 4.162 -1.504 -0.496; H 2.740 -1.808 0.059"}], "notes_on_the_results": {"doubts": ["[RuOF₄(H₂O)]: In a cluster with outer waters: Its ⟨S²⟩ is 2.21 in ωB97M-V, against a pure state's 2."]}, "run_times": ["a search by a learned potential (OrbMol-v2, with a cheap continuum), with single points and forces by B3LYP-D4 in C-PCM water in PySCF, 4 runs (12 atoms): 129 to 693 s each on 8 vCPUs (AMD EPYC, Intel Xeon).", "relaxation of the likeliest forms by B3LYP-D4 in C-PCM water, in PySCF, 3 runs (9 atoms): 464 to 544 s each on 8 vCPUs (AMD EPYC, Intel Xeon).", "relaxation of the likeliest forms by B3LYP-D4 in C-PCM water, in PySCF, 4 runs (3 to 9 atoms): 17 to 567 s each on 4 vCPUs (AMD EPYC).", "a search by a learned potential (OrbMol-v2, with a cheap continuum), with single points by B3LYP-D4 in C-PCM water in PySCF (3 atoms): 18 s on 8 vCPUs (AMD EPYC).", "vibrations by B3LYP-D4 in C-PCM water, in PySCF, 7 runs (2 to 9 atoms): 5 to 265 s each on 4 vCPUs (AMD EPYC).", "def2-TZVPD single points in PySCF, in four functionals in SMD water, and in ωB97M-V also in C-PCM and a vacuum, 13 runs (2 to 9 atoms): 5 to 347 s each on 4 vCPUs (AMD EPYC, Intel Xeon).", "a search of outer waters by a learned potential (OrbMol-v2, with a cheap continuum), 3 runs (45 atoms): 417 to 834 s each on 32 vCPUs (AMD EPYC, Intel Xeon).", "relaxation with outer waters by B3LYP-D4 in C-PCM water, in PySCF, 6 runs (45 atoms): 1,229 to 3,479 s each on 16 vCPUs (AMD EPYC, Intel Xeon).", "a search of outer waters by a learned potential (OrbMol-v2, with a cheap continuum), with a closed-shell stand-in for the centre, 3 runs (45 atoms): 1,068 to 1,402 s each on 32 vCPUs (AMD EPYC).", "def2-TZVPD single points in PySCF, in three functionals in SMD water, 3 runs (45 atoms): 1,227 to 1,507 s each on 16 vCPUs (AMD EPYC).", "vibrations with outer waters by B3LYP-D4 in C-PCM water, in PySCF, 4 runs (45 atoms): 1,326 to 2,436 s each on 32 vCPUs (AMD EPYC, Intel Xeon).", "a search by a learned potential (OrbMol-v2, with a cheap continuum and a closed-shell stand-in for the centre), with single points and forces by B3LYP-D4 in C-PCM water in PySCF, 2 runs (9 to 12 atoms): 72 to 221 s each on 8 vCPUs (AMD EPYC).", "relaxation by B3LYP-D4 in C-PCM water, in PySCF (2 atoms): 17 s on 4 vCPUs (AMD EPYC)."]}